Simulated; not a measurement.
{"formula": "Mn4Fe8GeSi3", "space_group": "R-3m", "property": "plasma frequency and Fermi velocity", "method": {"name": "r²SCAN", "program": "The DFT code and BoltzTraP2 26.3.1", "known_error": "In our tests on 28 metals, its plasma frequencies missed the measured ones by 13% in the median and were mostly too high, most of all in the magnets Fe and FeSn, at 1.7 and 2.6 times the measured."}, "notes": ["BoltzTraP2 interpolated the bands from 338 irreducible k-points. The sums over the Fermi surface are at 300 K, without spin–orbit coupling. The plasma frequency is Drude's, unscreened. All electrons are taken to have one mean free path λ, which isn't calculated. Correlations that make electrons heavier are left out.", "These are the figures of the magnetic order that is given, and can change much with that order.", "The remaining notes are on the crystal's structure and ground state.", "r²SCAN puts the magnetic metals Cr, Fe and Co too low in energy beside many of their compounds, so one that has been made can seem unstable, most of all where that element is among its competing phases.", "r²SCAN can give a metal moments that are too large, or that the real one lacks, and can choose the wrong order."], "structure": {"cell": {"a": 3.95, "c": 38.967}, "sites": [["Mn", "6c", 0, 0, 0.1255], ["Mn", "6c", 0, 0, 0.3759], ["Fe", "6c", 0, 0, 0.0648], ["Fe", "6c", 0, 0, 0.1868], ["Fe", "6c", 0, 0, 0.3125], ["Fe", "6c", 0, 0, 0.4374], ["Ge", "3a", 0, 0, 0], ["Si", "3b", 0, 0, 0.5], ["Si", "6c", 0, 0, 0.2495]], "relaxed_in": "r²SCAN", "starting_structure": "a calculated one from the Materials Project"}, "values": {"plasma_frequency_eV": 2.93, "rms_fermi_velocity_1e5_m_per_s": 2.56, "resistivity_times_mean_free_path_1e-16_ohm_m2": 16.2, "lowest_plasma_frequency_eV": 0.72, "highest_plasma_frequency_eV": 3.55, "resistivity_times_mean_free_path_along_best_axis_1e-16_ohm_m2": 11.1, "resistivity_times_mean_free_path_along_worst_axis_1e-16_ohm_m2": 204}, "ground_state": {"method": "r²SCAN", "program": "dft", "energy_above_hull_meV_per_atom": 111, "magnetic_order": "antiferromagnetic"}, "notes_on_the_results": {"notes": ["The plasma frequency is 3.55 eV in the ab plane and 0.72 along c, with a root mean square of 2.93. On their own k-mesh, these sums have 0.55 states per eV and atom at the Fermi level.", "The resistivity times λ is 11.1 × 10⁻¹⁶ Ω m² in the ab plane and 204 along c, with a harmonic mean of 16.2."]}, "run_times": {"this_property": ["r²SCAN single point with band energies, 5 runs (16 atoms, 1,568 k-points, spin-polarised): from 69 s (bands at 49 k-points) to 2.0 min (bands at 338 k-points) on 16 vCPUs (AMD EPYC), summing to 8.1 min.", "BoltzTraP2, band interpolation and Boltzmann transport, 3 runs (16 atoms, 26 bands): from 6 s (49 irreducible k-points) to 13 s (338 irreducible k-points) on 4 vCPUs (AMD EPYC), summing to 25 s.", "Together these used 2.2 vCPU-hours."]}}